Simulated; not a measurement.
{"formula": "Ni2RuInB", "space_group": "P4/mmm", "property": "Mössbauer parameters", "of": {"nucleus": "99Ru"}, "method": {"name": "r²SCAN", "program": "dft", "known_error": "In our tests its isomer shifts missed 11 measured ones by 0.06 mm/s on average, of a range of 1.9."}, "notes": ["The parameters are for atoms at rest. Velocities are for the γ ray of 89.4 keV. The coupling is eQVzz, for the excited level's tabulated quadrupole moment Q of +231 mb (Stone, IAEA, INDC(NDS)-0833, 2021).", "The isomer shift is against Ru metal, from the density at the nucleus by a straight line that is fitted to the measured shifts of 11 sites. Four of those are complex ions, which we calculated in salts of our own choice. We haven't compared this nucleus's calculated couplings with measured ones.", "Spin–orbit coupling is left out, which can move the gradients at and beside In. In our tests it moved some heavy elements' by next to nothing, and Bi's in Bi₂Se₃ by over half."], "structure": {"cell": {"a": 3.913, "c": 4.043}, "sites": [["Ni", "2e", 0, 0.5, 0.5], ["Ru", "1a", 0, 0, 0], ["In", "1c", 0.5, 0.5, 0], ["B", "1b", 0, 0, 0.5]], "relaxed_in": "r²SCAN", "starting_structure": "a calculated one from the Alexandria database"}, "values": {"sites": {"Ru": {"isomer_shift_mm_per_s": -0.5, "quadrupole_coupling_mm_per_s": -0.66, "Vzz_1e21_V_per_m2": -8.53, "asymmetry": 0, "Vzz_axis": "along c (towards a neighbouring B)"}}}, "ground_state": {"method": "r²SCAN", "program": "dft", "energy_above_hull_meV_per_atom": 52, "magnetic_order": "none"}, "notes_on_the_results": {"notes": ["By Löwdin's projections, Ru's d orbitals hold 7.47 electrons, and dxy + dx²−y² − (dxz + dyz)/2 − dz² is +0.31, with z along the axis of Vzz. These counts move charge from anions to cations, so they compare only between sites with like neighbours, and to about 0.03 electron. A positive imbalance makes Vzz more positive, but uneven p orbitals, which aren't counted, often outweigh it."]}, "run_times": {"this_property": ["r²SCAN single point with electric field gradients, 2 runs (5 atoms): 18 s (2,816 k-points) and 26 s (6,300 k-points) on 4 vCPUs (AMD EPYC).", "r²SCAN single point (5 atoms, 1,400 k-points): 14 s on 4 vCPUs (AMD EPYC).", "Together these used 3.9 vCPU-minutes."]}}